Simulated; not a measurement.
{"formula": "RbCrCl3", "space_group": "P-1", "property": "a calculation that gave no result", "of": {"calculation": "the vibrations' shifts with pressure"}, "method": {"name": "the vibrations' shifts with pressure, for the crystal as relaxed in r²SCAN+U+rVV10 (U = 1 eV on Cr)", "program": "dft"}, "notes": ["The remaining notes are on the crystal's structure and ground state.", "In our tests on five chlorides and bromides, the gap in r²SCAN with a U was up to 1.5 eV too narrow.", "r²SCAN+U+rVV10 can choose the wrong magnetic order, or give one to a crystal that really has none.", "With a U, an order of the d orbitals can distort a crystal far more than it really does."], "structure": {"cell": {"a": 6.209, "b": 6.907, "c": 6.92, "alpha": 61.02, "beta": 89.94, "gamma": 87.79}, "sites": [["Rb", "2i", 0.246, 0.6665, 0.6636], ["Cr", "1a", 0, 0, 0], ["Cr", "1d", 0.5, 0, 0], ["Cl", "2i", 0.1975, 0.165, 0.6652], ["Cl", "2i", 0.2419, 0.1585, 0.1563], ["Cl", "2i", 0.3103, 0.6648, 0.1636]], "relaxed_in": "r²SCAN+U+rVV10 (U = 1 eV on Cr)", "starting_structure": "a calculated one from the Materials Project"}, "ground_state": {"method": "r²SCAN+U+rVV10", "program": "dft", "energy_above_hull_meV_per_atom": 0, "magnetic_order": "antiferromagnetic"}, "notes_on_the_results": {"notes": ["No shifts with pressure are given, since the cell has a strain that costs next to nothing.", "The remaining notes are on the crystal's structure and ground state.", "The crystal's relaxation began in space group C2/m with 10 atoms in the primitive cell, and didn't keep that symmetry."]}, "run_times": {"this_calculation": ["r²SCAN+U+rVV10 relaxation in a fixed cell, 7 runs (20 atoms, 72 k-points, spin-polarised): from 36 s (4 steps) to 1.8 min (1 step) on 16 vCPUs (AMD EPYC), summing to 7.8 min."]}}